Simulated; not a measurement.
{"series": "O K edges: added H atoms in amorphous In–Ga–Zn oxides with In:Zn = 1:1", "what_changes": "Ga's share of the cations, and the rate of cooling where the members' names differ in it", "about": "These values are gathered from the members' own records, and the series may have further members that aren't given here. A pair of members is compared in the methods that have both. The methods disagree on it if two put it in opposite orders, each by more than any stated margin, and it's otherwise too close to tell if one is within that margin. Signs are counted likewise. A percentage is null where the mean size is within the margin. Agreement between methods doesn't show that they're right.", "quantities": [{"quantity": "the mean over a film of the change from the perfect film in the edge of a hydroxyl's O at charge +1, in eV", "methods_and_checks": ["Plane-wave PAW DFT in VASP 6.6.1, with the potentials In_d, Ga_d_GW, Zn, O and H, at 450 eV, in a periodic amorphous cell of about 72 metal atoms, made self-consistent at the one k-point (¼, ¼, ¼). Each run begins with a rough one in PBEsol, which in a charged cell gives a BRMIX warning, as it starts from neutral atoms. Every run is a single point at a structure that r²SCAN relaxed in our DFT code, in a cell that a learned potential had quenched. A defect's structure is a minimum from a search about one site. It needn't be the lowest there, nor its charge the stable one. The cell has one defect for about 100 O, and a uniform background cancels any charge. Its O are matched to the perfect film's by the least movement, which also names any vacant site, and a distance from the defect is from the nearest of that site and its H. The O K edge is the absorption of X-rays by one O's 1s electron, in the dipole approximation, as the mean of three polarisations. The cell is made self-consistent, without spin, with a whole 1s electron or half of one taken from that O and from the cell, in the meta-GGA r²SCAN or LAK. With that density held, the empty levels are found at four special k-points. A line's energy is its level, plus the cost in total energy of the whole hole in the same functional, plus one constant for each method, which puts crystalline ZnO's highest peak at 537.6 eV, the median of seven published spectra, which span 1.1 eV. Lines are Gaussians, 1 eV wide at half height, and there are no vibrations or excitations of a second electron. Everything is for 528 to 548 eV. The edge is where the cross-section first reaches 0.25 Mb, the mean energy is weighted by it, and a peak is a maximum that stands out by 3% of the highest. An initial-state shift is the depth of r²SCAN's 1s level with no hole, less the mean in the perfect cell. For that, the levels of the half of the atoms that lie furthest from the defect are aligned with the perfect cell's. The O is the hydroxyl's, or at a vacancy the one within 4 Å whose level the vacancy changes most, up or down. It's compared with the O at the same site of the perfect film. A film's spectrum would be the mean over all its O. The initial-state shifts aren't corrected for the charged defect's periodic images or background. In, Ga and Zn count as bonded to O within 2.65, 2.35 and 2.5 Å, and to H within 2.45, 2.2 and 2.25, and H to O within 1.3. At three sites in r²SCAN with a whole hole, a 3×3×3 mesh in place of the four k-points changed the cross-section by 1% on average, and moved the edge and peaks by at most 0.1 eV, though a faint peak can come or go. No larger cell was tried, and no second code has repeated a spectrum. Six measured peaks of crystalline β-Ga₂O₃, In₂O₃ and Mg(OH)₂ were compared with our nearest ones. On the scale that we had fixed beforehand, from the highest peaks of ZnO and MgO, r²SCAN's with a whole hole were 1.0 eV off on average, or 30% of the peaks' spacing, which misses our bar of 15%. That matched different peaks of MgO, so after seeing the spectra we set the scale here on ZnO alone. On it the miss is 0.5 eV (15%) with a whole hole in either functional, which is no fresh test. Half a hole does as well on the oxides, but gives no separate first peak in the hydroxide. The heights weren't checked, and we found no measured spectrum of a film like these or of a defect. Sites with no such form, which can be most of them, give no value. Two sites that lead to one form count once, and a quantity is over those that have it in all its methods. The methods share their atoms, so they can agree on a difference that is only the sample's scatter."], "members": [{"member": "In:Ga:Zn = 1:0:1, cooled at 10 K/ps", "note": "Over 28 values, with a standard error of about 0.06. In 11, the form leaves a lasting rearrangement of the film. In 1, the form relaxes to another structure in HSE06. In 1, the form lies over another that a wider search found at its site.", "r²SCAN, whole hole": 1.83, "r²SCAN, half a hole": 2.0, "LAK, whole hole": 1.94}, {"member": "In:Ga:Zn = 2:1:2, cooled at 10 K/ps", "note": "Over 28 values, with a standard error of about 0.09. In 8, the form leaves a lasting rearrangement of the film. In 5, the form lies over another that a wider search found at its site. In 1, the form relaxes to another structure in HSE06.", "r²SCAN, whole hole": 1.76, "r²SCAN, half a hole": 1.97, "LAK, whole hole": 1.83}, {"member": "In:Ga:Zn = 1:1:1, cooled at 10 K/ps", "note": "Over 66 values, with a standard error of about 0.05. In 13, the form lies over another that a wider search found at its site. In 21, the form leaves a lasting rearrangement of the film. In 1, the form relaxes to another structure in HSE06.", "r²SCAN, whole hole": 1.86, "r²SCAN, half a hole": 2.02, "LAK, whole hole": 1.94}, {"member": "In:Ga:Zn = 1:2:1, cooled at 10 K/ps", "note": "Over 32 values, with a standard error of about 0.07. In 2, the form lies over another that a wider search found at its site. In 7, the form leaves a lasting rearrangement of the film.", "r²SCAN, whole hole": 1.77, "r²SCAN, half a hole": 2.01, "LAK, whole hole": 1.81}, {"member": "In:Ga:Zn = 1:4:1, cooled at 10 K/ps", "note": "Over 32 values, with a standard error of about 0.06. In 5, the form leaves a lasting rearrangement of the film. In 2, the form lies over another that a wider search found at its site.", "r²SCAN, whole hole": 1.84, "r²SCAN, half a hole": 1.99, "LAK, whole hole": 1.9}], "agreement": {"margin": 0.12, "all methods": {"on_each_member's_sign": {"agree": 5, "disagree": 0}, "on_each_pair's_order": {"agree": 0, "disagree": 0, "too_close_to_tell": 10}}, "r²SCAN, half a hole against r²SCAN, whole hole": {"on_each_member's_sign": {"agree": 5, "disagree": 0}, "on_each_pair's_order": {"agree": 0, "disagree": 0, "too_close_to_tell": 10}, "mean_difference": 0.186, "mean_absolute_difference_as_percent_of_the_mean_size": 10.3, "mean_absolute_difference_in_changes_between_members_as_percent_of_their_mean_size": null}, "LAK, whole hole against r²SCAN, whole hole": {"on_each_member's_sign": {"agree": 5, "disagree": 0}, "on_each_pair's_order": {"agree": 0, "disagree": 0, "too_close_to_tell": 10}, "mean_difference": 0.072, "mean_absolute_difference_as_percent_of_the_mean_size": 4.0, "mean_absolute_difference_in_changes_between_members_as_percent_of_their_mean_size": null}}}, {"quantity": "the mean over a film of the change from the perfect film in the mean energy of a hydroxyl's O at charge +1, in eV", "methods_and_checks": ["Plane-wave PAW DFT in VASP 6.6.1, with the potentials In_d, Ga_d_GW, Zn, O and H, at 450 eV, in a periodic amorphous cell of about 72 metal atoms, made self-consistent at the one k-point (¼, ¼, ¼). Each run begins with a rough one in PBEsol, which in a charged cell gives a BRMIX warning, as it starts from neutral atoms. Every run is a single point at a structure that r²SCAN relaxed in our DFT code, in a cell that a learned potential had quenched. A defect's structure is a minimum from a search about one site. It needn't be the lowest there, nor its charge the stable one. The cell has one defect for about 100 O, and a uniform background cancels any charge. Its O are matched to the perfect film's by the least movement, which also names any vacant site, and a distance from the defect is from the nearest of that site and its H. The O K edge is the absorption of X-rays by one O's 1s electron, in the dipole approximation, as the mean of three polarisations. The cell is made self-consistent, without spin, with a whole 1s electron or half of one taken from that O and from the cell, in the meta-GGA r²SCAN or LAK. With that density held, the empty levels are found at four special k-points. A line's energy is its level, plus the cost in total energy of the whole hole in the same functional, plus one constant for each method, which puts crystalline ZnO's highest peak at 537.6 eV, the median of seven published spectra, which span 1.1 eV. Lines are Gaussians, 1 eV wide at half height, and there are no vibrations or excitations of a second electron. Everything is for 528 to 548 eV. The edge is where the cross-section first reaches 0.25 Mb, the mean energy is weighted by it, and a peak is a maximum that stands out by 3% of the highest. An initial-state shift is the depth of r²SCAN's 1s level with no hole, less the mean in the perfect cell. For that, the levels of the half of the atoms that lie furthest from the defect are aligned with the perfect cell's. The O is the hydroxyl's, or at a vacancy the one within 4 Å whose level the vacancy changes most, up or down. It's compared with the O at the same site of the perfect film. A film's spectrum would be the mean over all its O. The initial-state shifts aren't corrected for the charged defect's periodic images or background. In, Ga and Zn count as bonded to O within 2.65, 2.35 and 2.5 Å, and to H within 2.45, 2.2 and 2.25, and H to O within 1.3. At three sites in r²SCAN with a whole hole, a 3×3×3 mesh in place of the four k-points changed the cross-section by 1% on average, and moved the edge and peaks by at most 0.1 eV, though a faint peak can come or go. No larger cell was tried, and no second code has repeated a spectrum. Six measured peaks of crystalline β-Ga₂O₃, In₂O₃ and Mg(OH)₂ were compared with our nearest ones. On the scale that we had fixed beforehand, from the highest peaks of ZnO and MgO, r²SCAN's with a whole hole were 1.0 eV off on average, or 30% of the peaks' spacing, which misses our bar of 15%. That matched different peaks of MgO, so after seeing the spectra we set the scale here on ZnO alone. On it the miss is 0.5 eV (15%) with a whole hole in either functional, which is no fresh test. Half a hole does as well on the oxides, but gives no separate first peak in the hydroxide. The heights weren't checked, and we found no measured spectrum of a film like these or of a defect. Sites with no such form, which can be most of them, give no value. Two sites that lead to one form count once, and a quantity is over those that have it in all its methods. The methods share their atoms, so they can agree on a difference that is only the sample's scatter."], "members": [{"member": "In:Ga:Zn = 1:0:1, cooled at 10 K/ps", "note": "Over 28 values, with a standard error of about 0.05. In 11, the form leaves a lasting rearrangement of the film. In 1, the form relaxes to another structure in HSE06. In 1, the form lies over another that a wider search found at its site.", "r²SCAN, whole hole": 1.03, "r²SCAN, half a hole": 1.48, "LAK, whole hole": 1.06}, {"member": "In:Ga:Zn = 2:1:2, cooled at 10 K/ps", "note": "Over 28 values, with a standard error of about 0.05. In 8, the form leaves a lasting rearrangement of the film. In 5, the form lies over another that a wider search found at its site. In 1, the form relaxes to another structure in HSE06.", "r²SCAN, whole hole": 1.0, "r²SCAN, half a hole": 1.48, "LAK, whole hole": 1.03}, {"member": "In:Ga:Zn = 1:1:1, cooled at 10 K/ps", "note": "Over 66 values, with a standard error of about 0.02. In 13, the form lies over another that a wider search found at its site. In 21, the form leaves a lasting rearrangement of the film. In 1, the form relaxes to another structure in HSE06.", "r²SCAN, whole hole": 0.87, "r²SCAN, half a hole": 1.33, "LAK, whole hole": 0.9}, {"member": "In:Ga:Zn = 1:2:1, cooled at 10 K/ps", "note": "Over 32 values, with a standard error of about 0.04. In 2, the form lies over another that a wider search found at its site. In 7, the form leaves a lasting rearrangement of the film.", "r²SCAN, whole hole": 0.89, "r²SCAN, half a hole": 1.32, "LAK, whole hole": 0.91}, {"member": "In:Ga:Zn = 1:4:1, cooled at 10 K/ps", "note": "Over 32 values, with a standard error of about 0.05. In 5, the form leaves a lasting rearrangement of the film. In 2, the form lies over another that a wider search found at its site.", "r²SCAN, whole hole": 0.88, "r²SCAN, half a hole": 1.3, "LAK, whole hole": 0.9}], "agreement": {"margin": 0.07, "all methods": {"on_each_member's_sign": {"agree": 5, "disagree": 0}, "on_each_pair's_order": {"agree": 6, "disagree": 0, "too_close_to_tell": 4}}, "r²SCAN, half a hole against r²SCAN, whole hole": {"on_each_member's_sign": {"agree": 5, "disagree": 0}, "on_each_pair's_order": {"agree": 6, "disagree": 0, "too_close_to_tell": 4}, "mean_difference": 0.448, "mean_absolute_difference_as_percent_of_the_mean_size": 48.0, "mean_absolute_difference_in_changes_between_members_as_percent_of_their_mean_size": 34.1}, "LAK, whole hole against r²SCAN, whole hole": {"on_each_member's_sign": {"agree": 5, "disagree": 0}, "on_each_pair's_order": {"agree": 6, "disagree": 0, "too_close_to_tell": 4}, "mean_difference": 0.026, "mean_absolute_difference_as_percent_of_the_mean_size": 2.8, "mean_absolute_difference_in_changes_between_members_as_percent_of_their_mean_size": 6.8}}}, {"quantity": "the mean over a film of the edge of a hydroxyl's O at charge +1, in eV", "methods_and_checks": ["Plane-wave PAW DFT in VASP 6.6.1, with the potentials In_d, Ga_d_GW, Zn, O and H, at 450 eV, in a periodic amorphous cell of about 72 metal atoms, made self-consistent at the one k-point (¼, ¼, ¼). Each run begins with a rough one in PBEsol, which in a charged cell gives a BRMIX warning, as it starts from neutral atoms. Every run is a single point at a structure that r²SCAN relaxed in our DFT code, in a cell that a learned potential had quenched. A defect's structure is a minimum from a search about one site. It needn't be the lowest there, nor its charge the stable one. The cell has one defect for about 100 O, and a uniform background cancels any charge. Its O are matched to the perfect film's by the least movement, which also names any vacant site, and a distance from the defect is from the nearest of that site and its H. The O K edge is the absorption of X-rays by one O's 1s electron, in the dipole approximation, as the mean of three polarisations. The cell is made self-consistent, without spin, with a whole 1s electron or half of one taken from that O and from the cell, in the meta-GGA r²SCAN or LAK. With that density held, the empty levels are found at four special k-points. A line's energy is its level, plus the cost in total energy of the whole hole in the same functional, plus one constant for each method, which puts crystalline ZnO's highest peak at 537.6 eV, the median of seven published spectra, which span 1.1 eV. Lines are Gaussians, 1 eV wide at half height, and there are no vibrations or excitations of a second electron. Everything is for 528 to 548 eV. The edge is where the cross-section first reaches 0.25 Mb, the mean energy is weighted by it, and a peak is a maximum that stands out by 3% of the highest. An initial-state shift is the depth of r²SCAN's 1s level with no hole, less the mean in the perfect cell. For that, the levels of the half of the atoms that lie furthest from the defect are aligned with the perfect cell's. The O is the hydroxyl's, or at a vacancy the one within 4 Å whose level the vacancy changes most, up or down. It's compared with the O at the same site of the perfect film. A film's spectrum would be the mean over all its O. The initial-state shifts aren't corrected for the charged defect's periodic images or background. In, Ga and Zn count as bonded to O within 2.65, 2.35 and 2.5 Å, and to H within 2.45, 2.2 and 2.25, and H to O within 1.3. At three sites in r²SCAN with a whole hole, a 3×3×3 mesh in place of the four k-points changed the cross-section by 1% on average, and moved the edge and peaks by at most 0.1 eV, though a faint peak can come or go. No larger cell was tried, and no second code has repeated a spectrum. Six measured peaks of crystalline β-Ga₂O₃, In₂O₃ and Mg(OH)₂ were compared with our nearest ones. On the scale that we had fixed beforehand, from the highest peaks of ZnO and MgO, r²SCAN's with a whole hole were 1.0 eV off on average, or 30% of the peaks' spacing, which misses our bar of 15%. That matched different peaks of MgO, so after seeing the spectra we set the scale here on ZnO alone. On it the miss is 0.5 eV (15%) with a whole hole in either functional, which is no fresh test. Half a hole does as well on the oxides, but gives no separate first peak in the hydroxide. The heights weren't checked, and we found no measured spectrum of a film like these or of a defect. Sites with no such form, which can be most of them, give no value. Two sites that lead to one form count once, and a quantity is over those that have it in all its methods. The methods share their atoms, so they can agree on a difference that is only the sample's scatter."], "members": [{"member": "In:Ga:Zn = 1:0:1, cooled at 10 K/ps", "note": "Over 28 values, with a standard error of about 0.08. In 11, the form leaves a lasting rearrangement of the film. In 1, the form relaxes to another structure in HSE06. In 1, the form lies over another that a wider search found at its site.", "r²SCAN, whole hole": 533.16, "r²SCAN, half a hole": 533.15, "LAK, whole hole": 533.21}, {"member": "In:Ga:Zn = 2:1:2, cooled at 10 K/ps", "note": "Over 28 values, with a standard error of about 0.10. In 8, the form leaves a lasting rearrangement of the film. In 5, the form lies over another that a wider search found at its site. In 1, the form relaxes to another structure in HSE06.", "r²SCAN, whole hole": 533.42, "r²SCAN, half a hole": 533.53, "LAK, whole hole": 533.45}, {"member": "In:Ga:Zn = 1:1:1, cooled at 10 K/ps", "note": "Over 66 values, with a standard error of about 0.05. In 13, the form lies over another that a wider search found at its site. In 21, the form leaves a lasting rearrangement of the film. In 1, the form relaxes to another structure in HSE06.", "r²SCAN, whole hole": 533.57, "r²SCAN, half a hole": 533.67, "LAK, whole hole": 533.59}, {"member": "In:Ga:Zn = 1:2:1, cooled at 10 K/ps", "note": "Over 32 values, with a standard error of about 0.08. In 2, the form lies over another that a wider search found at its site. In 7, the form leaves a lasting rearrangement of the film.", "r²SCAN, whole hole": 533.78, "r²SCAN, half a hole": 534.03, "LAK, whole hole": 533.77}, {"member": "In:Ga:Zn = 1:4:1, cooled at 10 K/ps", "note": "Over 32 values, with a standard error of about 0.06. In 5, the form leaves a lasting rearrangement of the film. In 2, the form lies over another that a wider search found at its site.", "r²SCAN, whole hole": 533.79, "r²SCAN, half a hole": 533.95, "LAK, whole hole": 533.81}], "agreement": {"margin": 0.14, "all methods": {"on_each_member's_sign": {"agree": 5, "disagree": 0}, "on_each_pair's_order": {"agree": 8, "disagree": 0, "too_close_to_tell": 2}}, "r²SCAN, half a hole against r²SCAN, whole hole": {"on_each_member's_sign": {"agree": 5, "disagree": 0}, "on_each_pair's_order": {"agree": 8, "disagree": 0, "too_close_to_tell": 2}, "mean_difference": 0.122, "mean_absolute_difference_as_percent_of_the_mean_size": 0.0, "mean_absolute_difference_in_changes_between_members_as_percent_of_their_mean_size": 35.8}, "LAK, whole hole against r²SCAN, whole hole": {"on_each_member's_sign": {"agree": 5, "disagree": 0}, "on_each_pair's_order": {"agree": 8, "disagree": 0, "too_close_to_tell": 2}, "mean_difference": 0.022, "mean_absolute_difference_as_percent_of_the_mean_size": 0.0, "mean_absolute_difference_in_changes_between_members_as_percent_of_their_mean_size": 8.0}}}, {"quantity": "the mean over a film of the mean energy of a hydroxyl's O at charge +1, in eV", "methods_and_checks": ["Plane-wave PAW DFT in VASP 6.6.1, with the potentials In_d, Ga_d_GW, Zn, O and H, at 450 eV, in a periodic amorphous cell of about 72 metal atoms, made self-consistent at the one k-point (¼, ¼, ¼). Each run begins with a rough one in PBEsol, which in a charged cell gives a BRMIX warning, as it starts from neutral atoms. Every run is a single point at a structure that r²SCAN relaxed in our DFT code, in a cell that a learned potential had quenched. A defect's structure is a minimum from a search about one site. It needn't be the lowest there, nor its charge the stable one. The cell has one defect for about 100 O, and a uniform background cancels any charge. Its O are matched to the perfect film's by the least movement, which also names any vacant site, and a distance from the defect is from the nearest of that site and its H. The O K edge is the absorption of X-rays by one O's 1s electron, in the dipole approximation, as the mean of three polarisations. The cell is made self-consistent, without spin, with a whole 1s electron or half of one taken from that O and from the cell, in the meta-GGA r²SCAN or LAK. With that density held, the empty levels are found at four special k-points. A line's energy is its level, plus the cost in total energy of the whole hole in the same functional, plus one constant for each method, which puts crystalline ZnO's highest peak at 537.6 eV, the median of seven published spectra, which span 1.1 eV. Lines are Gaussians, 1 eV wide at half height, and there are no vibrations or excitations of a second electron. Everything is for 528 to 548 eV. The edge is where the cross-section first reaches 0.25 Mb, the mean energy is weighted by it, and a peak is a maximum that stands out by 3% of the highest. An initial-state shift is the depth of r²SCAN's 1s level with no hole, less the mean in the perfect cell. For that, the levels of the half of the atoms that lie furthest from the defect are aligned with the perfect cell's. The O is the hydroxyl's, or at a vacancy the one within 4 Å whose level the vacancy changes most, up or down. It's compared with the O at the same site of the perfect film. A film's spectrum would be the mean over all its O. The initial-state shifts aren't corrected for the charged defect's periodic images or background. In, Ga and Zn count as bonded to O within 2.65, 2.35 and 2.5 Å, and to H within 2.45, 2.2 and 2.25, and H to O within 1.3. At three sites in r²SCAN with a whole hole, a 3×3×3 mesh in place of the four k-points changed the cross-section by 1% on average, and moved the edge and peaks by at most 0.1 eV, though a faint peak can come or go. No larger cell was tried, and no second code has repeated a spectrum. Six measured peaks of crystalline β-Ga₂O₃, In₂O₃ and Mg(OH)₂ were compared with our nearest ones. On the scale that we had fixed beforehand, from the highest peaks of ZnO and MgO, r²SCAN's with a whole hole were 1.0 eV off on average, or 30% of the peaks' spacing, which misses our bar of 15%. That matched different peaks of MgO, so after seeing the spectra we set the scale here on ZnO alone. On it the miss is 0.5 eV (15%) with a whole hole in either functional, which is no fresh test. Half a hole does as well on the oxides, but gives no separate first peak in the hydroxide. The heights weren't checked, and we found no measured spectrum of a film like these or of a defect. Sites with no such form, which can be most of them, give no value. Two sites that lead to one form count once, and a quantity is over those that have it in all its methods. The methods share their atoms, so they can agree on a difference that is only the sample's scatter."], "members": [{"member": "In:Ga:Zn = 1:0:1, cooled at 10 K/ps", "note": "Over 28 values, with a standard error of about 0.04. In 11, the form leaves a lasting rearrangement of the film. In 1, the form relaxes to another structure in HSE06. In 1, the form lies over another that a wider search found at its site.", "r²SCAN, whole hole": 539.33, "r²SCAN, half a hole": 539.91, "LAK, whole hole": 539.34}, {"member": "In:Ga:Zn = 2:1:2, cooled at 10 K/ps", "note": "Over 28 values, with a standard error of about 0.06. In 8, the form leaves a lasting rearrangement of the film. In 5, the form lies over another that a wider search found at its site. In 1, the form relaxes to another structure in HSE06.", "r²SCAN, whole hole": 539.42, "r²SCAN, half a hole": 540.07, "LAK, whole hole": 539.41}, {"member": "In:Ga:Zn = 1:1:1, cooled at 10 K/ps", "note": "Over 66 values, with a standard error of about 0.03. In 13, the form lies over another that a wider search found at its site. In 21, the form leaves a lasting rearrangement of the film. In 1, the form relaxes to another structure in HSE06.", "r²SCAN, whole hole": 539.43, "r²SCAN, half a hole": 540.14, "LAK, whole hole": 539.41}, {"member": "In:Ga:Zn = 1:2:1, cooled at 10 K/ps", "note": "Over 32 values, with a standard error of about 0.05. In 2, the form lies over another that a wider search found at its site. In 7, the form leaves a lasting rearrangement of the film.", "r²SCAN, whole hole": 539.46, "r²SCAN, half a hole": 540.23, "LAK, whole hole": 539.44}, {"member": "In:Ga:Zn = 1:4:1, cooled at 10 K/ps", "note": "Over 32 values, with a standard error of about 0.05. In 5, the form leaves a lasting rearrangement of the film. In 2, the form lies over another that a wider search found at its site.", "r²SCAN, whole hole": 539.51, "r²SCAN, half a hole": 540.26, "LAK, whole hole": 539.5}], "agreement": {"margin": 0.08, "all methods": {"on_each_member's_sign": {"agree": 5, "disagree": 0}, "on_each_pair's_order": {"agree": 3, "disagree": 0, "too_close_to_tell": 7}}, "r²SCAN, half a hole against r²SCAN, whole hole": {"on_each_member's_sign": {"agree": 5, "disagree": 0}, "on_each_pair's_order": {"agree": 5, "disagree": 0, "too_close_to_tell": 5}, "mean_difference": 0.692, "mean_absolute_difference_as_percent_of_the_mean_size": 0.1, "mean_absolute_difference_in_changes_between_members_as_percent_of_their_mean_size": null}, "LAK, whole hole against r²SCAN, whole hole": {"on_each_member's_sign": {"agree": 5, "disagree": 0}, "on_each_pair's_order": {"agree": 3, "disagree": 0, "too_close_to_tell": 7}, "mean_difference": -0.01, "mean_absolute_difference_as_percent_of_the_mean_size": 0.0, "mean_absolute_difference_in_changes_between_members_as_percent_of_their_mean_size": null}}}]}